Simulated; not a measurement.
{"material": "amorphous In₁₁Se₈₉", "family": "selector and phase-change alloys", "design": {"base": "Se", "second": "In", "second_percent": 11, "third": null, "third_percent": 0, "fourth": null, "fourth_percent": 0}, "nominal_atomic_percent": {"In": 11.0, "Se": 89.0}, "method": "One cell of this glass, which learned potentials quenched from the melt and DFT then relaxed. One cell's values scatter about the glass's. The melts were cooled under a load, which was chosen to bring six trial glasses near their measured densities. So fast a quench leaves more disorder than a real glass has, and the composition may really crystallise or unmix. VASP then calculated the cells in r²SCAN+rVV10 at one k-point, without spin. A cell counts as relaxed if no force is over 0.15 eV/Å. A learned potential proposes how the ions follow a strain or a field, and directions in which it slides are pinned. That can leave one cell's modulus a fifth too high. The moduli are Voigt's averages, an upper bound. Neighbours are counted within 0.4 Å of the sum of their covalent radii but not across four-membered rings, and their means are over the atoms. The mean bond length averages each kind of bond's median. The formation energy is from the elements' crystals and molecules, whose runs had their own cutoff and k-meshes, with no correction. The electrons' responses are plain r²SCAN's. The spectrum is of independent electrons on a finer mesh, with the empty bands raised by HSE06's shift. Tauc's line is fitted where α is 100,000 to 400,000 per cm. The index is at 1550 nm, from that spectrum alone. The index leaves out the defects' absorption, below the Tauc gap or under 0.25 eV in r²SCAN. A nearly gapless cell's index can be a fifth from the others'.", "check_against_measurements": {"summary": "Against measurements on chalcogenide films and glasses, this method's mean error, and its root-mean-square error in a change, were: density 3% low and 4% (32 cases, and 1 with no value); Young's modulus 14% low and 20% (32 cases); index 7% high and 11% (18 cases); dielectric constant κ 4% high and 24% (8 cases, and 2 with no value); Tauc gap 22% low and 29% (27 cases). Over amorphous materials of all sorts, they were 1% high and 2% for 50 bond lengths, and 1% high and 13% for 53 coordination numbers. Between like materials the Tauc gap did no better than predicting no change. There were too few cases to judge dielectric constant κ. No formation energy or thermal conductivity was compared.", "properties": {"density": {"bar": "met", "least_change_taken_as_resolved": "10%"}, "Young's modulus": {"bar": "missed, with an error in a change of 20%, against a bar of 13% and 44% for predicting no change", "least_change_taken_as_resolved": "22%"}, "refractive index": {"bar": "missed, with an error in a change of 11%, against a bar of 3.5% and 22% for predicting no change", "least_change_taken_as_resolved": "13%"}, "mean bond length": {"bar": "missed, with an error in a change of 2.7% among films, against a bar of 2% and 22% for predicting no change", "least_change_taken_as_resolved": "4%"}, "mean coordination number": {"bar": "missed, with an error in a change of 13% (15% among films), against a bar of 10% and 69% for predicting no change", "least_change_taken_as_resolved": "17%"}}, "failed": {"Tauc gap, between like materials": "an error in a change of 29%, against a bar of 9% and 24% for predicting no change"}}, "atoms_in_the_cell": {"In": 12, "Se": 91}, "density_g_per_cm3": 4.561, "youngs_modulus_gpa": 14.622, "mean_coordination": 2.369, "mean_bond_length_angstrom": 2.485, "formation_energy_ev_per_atom": -0.082, "bulk_modulus_gpa": 11.65, "shear_modulus_gpa": 5.664, "failures": [], "structure_from_the_learned_potential": {"cubic_cell_side_angstrom": 14.512, "positions_angstrom": {"In": [[5.801, 10.025, 12.916], [6.948, 10.139, 1.892], [14.286, 8.936, 14.244], [3.519, 13.101, 13.3], [14.066, 12.575, 13.106], [1.417, 2.52, 14.182], [4.069, 8.823, 4.902], [1.179, 12.925, 9.825], [1.666, 9.582, 7.741], [7.732, 12.953, 12.684], [2.894, 12.72, 6.69], [5.129, 12.533, 9.94]], "Se": [[0.219, 8.916, 11.584], [3.305, 14.086, 1.118], [7.892, 8.028, 0.684], [1.398, 8.27, 5.434], [11.028, 13.805, 4.251], [7.161, 12.904, 8.097], [3.147, 8.471, 1.254], [7.425, 2.409, 12.259], [1.426, 14.161, 12.138], [4.753, 6.902, 1.931], [13.365, 3.007, 13.925], [9.094, 3.859, 8.436], [11.779, 8.291, 13.955], [3.374, 14.193, 8.73], [4.646, 4.415, 9.204], [6.262, 2.402, 14.305], [13.047, 5.318, 13.527], [4.569, 10.443, 2.976], [5.727, 1.219, 2.934], [10.597, 14.192, 9.172], [8.259, 0.02, 9.481], [11.176, 7.98, 1.677], [12.844, 10.697, 3.384], [11.745, 8.351, 9.501], [7.538, 6.217, 4.813], [2.753, 13.75, 4.391], [0.477, 11.833, 7.465], [8.682, 3.695, 2.38], [4.155, 6.305, 4.144], [4.146, 10.405, 7.093], [9.542, 11.153, 13.544], [1.434, 7.376, 8.992], [4.176, 4.606, 12.936], [9.05, 0.795, 12.647], [2.906, 2.842, 12.08], [1.925, 6.402, 6.834], [7.114, 8.511, 5.154], [1.614, 2.755, 3.185], [10.67, 0.991, 0.996], [11.023, 12.723, 10.948], [6.105, 11.961, 0.189], [4.117, 2.773, 5.917], [8.46, 2.756, 6.303], [0.199, 7.704, 2.181], [7.142, 10.906, 10.895], [12.47, 9.286, 5.202], [5.414, 14.21, 11.903], [11.158, 4.662, 7.932], [6.064, 7.602, 13.755], [7.264, 12.95, 4.539], [13.771, 10.969, 10.981], [1.796, 6.941, 14.292], [14.455, 2.325, 6.64], [2.869, 3.716, 1.47], [1.073, 0.301, 1.082], [11.932, 14.047, 12.682], [5.986, 13.907, 6.306], [3.161, 10.761, 10.338], [6.197, 6.06, 9.767], [13.659, 4.131, 5.379], [3.182, 10.505, 12.688], [9.17, 11.007, 2.924], [5.51, 2.707, 7.832], [7.899, 0.412, 3.437], [10.701, 3.331, 1.215], [1.047, 4.832, 4.229], [11.545, 0.787, 5.962], [8.979, 7.724, 11.943], [13.674, 0.147, 9.089], [10.618, 10.174, 6.394], [11.629, 5.237, 11.662], [12.307, 0.142, 2.448], [3.132, 6.627, 12.296], [10.772, 6.719, 6.764], [5.448, 3.262, 4.057], [1.295, 3.177, 8.371], [10.258, 12.016, 1.028], [13.419, 1.67, 10.816], [12.786, 6.415, 2.365], [9.448, 5.449, 12.466], [14.039, 12.52, 4.177], [9.508, 7.671, 9.701], [11.547, 10.492, 8.519], [1.743, 11.775, 3.675], [0.372, 11.273, 0.581], [10.471, 2.749, 5.227], [9.904, 6.206, 4.651], [5.587, 8.033, 8.626], [14.206, 3.808, 9.903], [7.494, 8.771, 7.458], [7.054, 4.353, 0.837]]}}, "structure_relaxed_by_dft": {"cubic_cell_side_angstrom": 14.61, "positions_angstrom": {"In": [[5.727, 10.262, 13.002], [6.947, 10.415, 1.866], [14.132, 9.205, 0.023], [3.431, 13.389, 13.283], [13.986, 12.529, 13.007], [1.583, 2.681, 14.274], [4.228, 9.032, 4.979], [1.24, 13.415, 9.828], [1.85, 9.636, 8.004], [7.661, 13.213, 12.581], [2.783, 12.747, 6.734], [5.054, 12.599, 9.884]], "Se": [[0.056, 8.793, 12.084], [3.392, 14.16, 1.124], [7.764, 8.156, 0.817], [1.509, 8.634, 5.455], [10.928, 13.822, 4.094], [7.198, 13.017, 8.049], [3.245, 8.409, 1.139], [7.437, 2.528, 12.322], [1.211, 14.369, 12.28], [4.835, 6.942, 2.081], [13.64, 3.283, 14.211], [9.348, 3.618, 8.656], [11.5, 8.767, 14.43], [3.446, 14.391, 8.645], [4.643, 4.244, 9.283], [6.474, 2.56, 14.464], [13.582, 5.545, 13.597], [4.735, 10.747, 3.16], [5.819, 1.399, 2.896], [10.502, 14.319, 9.168], [8.183, 0.036, 9.522], [10.957, 7.91, 1.878], [12.938, 10.655, 3.708], [11.224, 8.419, 9.867], [7.697, 6.221, 5.056], [2.677, 13.853, 4.461], [0.466, 11.816, 7.735], [8.923, 3.714, 2.485], [4.197, 6.48, 4.296], [4.262, 10.58, 7.233], [9.254, 11.124, 13.311], [1.446, 7.202, 8.806], [4.429, 4.635, 13.083], [9.085, 0.896, 12.608], [3.123, 2.905, 12.201], [2.04, 6.578, 6.572], [7.225, 8.511, 5.408], [1.657, 2.759, 3.069], [10.946, 1.094, 0.846], [11.034, 12.769, 10.836], [6.128, 12.235, 0.135], [4.246, 2.709, 5.961], [8.646, 2.724, 6.461], [0.118, 7.746, 2.165], [6.982, 11.017, 10.859], [12.625, 9.269, 5.562], [5.323, 14.411, 11.794], [11.328, 4.646, 8.113], [6.216, 7.799, 13.688], [7.315, 13.18, 4.407], [13.6, 10.685, 11.166], [2.01, 6.994, 14.245], [14.453, 2.297, 6.443], [3.046, 3.853, 1.512], [1.252, 0.51, 1.283], [11.849, 14.032, 12.681], [6.071, 14.003, 6.212], [2.849, 11.077, 10.497], [6.07, 5.985, 9.87], [13.675, 4.169, 5.251], [3.068, 10.73, 12.827], [9.452, 10.929, 2.606], [5.638, 2.656, 7.878], [8.003, 0.581, 3.383], [11.025, 3.378, 1.461], [0.918, 4.859, 4.025], [11.664, 0.617, 5.809], [9.228, 6.557, 12.421], [13.781, 0.275, 8.991], [10.505, 9.918, 6.419], [12.51, 5.401, 11.498], [12.335, 14.499, 2.305], [3.374, 6.654, 12.345], [10.759, 6.73, 7.134], [5.553, 3.357, 4.128], [1.398, 3.137, 8.024], [10.38, 11.771, 0.6], [13.478, 1.938, 10.554], [12.793, 6.484, 2.451], [10.396, 4.544, 12.065], [14.051, 12.596, 4.34], [9.081, 7.364, 10.241], [10.849, 10.418, 8.69], [1.65, 11.854, 3.773], [0.158, 11.618, 0.64], [10.63, 2.679, 5.306], [10.054, 6.254, 4.921], [5.449, 7.964, 8.728], [0.02, 3.939, 9.686], [7.428, 8.77, 7.75], [7.422, 4.48, 0.853]]}}, "run_times": ["melt and quench on a learned NEP in LAMMPS, and an anneal on PET-MAD-S 1.6, 6 runs (97 to 104 atoms): 1,015 to 1,123 s each on 4 vCPUs (AMD EPYC).", "r²SCAN+rVV10 relaxation in VASP, 6 runs (97 to 104 atoms): 971 to 2,190 s each on 16 vCPUs (AMD EPYC, Intel Xeon).", "r²SCAN response to a field in VASP, with no result, 2 runs: 74 to 134 s each on 16 vCPUs (AMD EPYC, Intel Xeon).", "r²SCAN+rVV10 elastic constants in VASP, with no result: 341 s on 16 vCPUs (AMD EPYC).", "HSE06 levels in VASP, 4 runs (97 to 104 atoms): 189 to 237 s each on 16 vCPUs (AMD EPYC, Intel Xeon).", "r²SCAN optical spectrum in VASP, 4 runs (97 to 104 atoms): 436 to 1,015 s each on 16 vCPUs (AMD EPYC).", "r²SCAN response to a field in VASP, 2 runs (98 to 103 atoms): 1,283 to 1,365 s each on 16 vCPUs (Intel Xeon).", "r²SCAN+rVV10 force constants in VASP, 2 runs (98 to 103 atoms): 566 to 1,127 s each on 16 vCPUs (AMD EPYC, Intel Xeon).", "r²SCAN+rVV10 elastic constants in VASP, 5 runs (97 to 103 atoms): 998 to 1,282 s each on 16 vCPUs (AMD EPYC, Intel Xeon)."]}